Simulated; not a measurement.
{"series": "H replaced by Cl (3/4 for each (1×1) cell), on H-ended (100) faces of the class: group IV", "what_changes": "the material, and with it the slab's cell and thickness", "about": "These values are gathered from the members' own records, and the series may have further members that aren't given here. A pair of members is compared in the methods that have both. The methods disagree on it if two put it in opposite orders, each by more than any stated margin, and it's otherwise too close to tell if one is within that margin. Signs are counted likewise. A percentage is null where the mean size is within the margin. Agreement between methods doesn't show that they're right.", "quantities": [{"quantity": "the mean energy of H(surface) + HCl(g) → Cl(surface) + H₂(g), in eV", "methods_and_checks": ["r²SCAN+rVV10, on the lowest structures that a search on learned potentials and DFT's relaxations found. A mean or a change counts from the starting surface. RPBE, rev-vdW-DF2 and HSE06 are single points on the r²SCAN+rVV10 structures and lattice, and of those only rev-vdW-DF2 has dispersion. The cell keeps the untreated lattice, so a modified layer can be strained. Energies have no zero-point, thermal or spin–orbit terms, and none is a barrier. Against measurements, r²SCAN+rVV10 overbound atoms on metals by a mean 12% of their bonds (28% for halogens), where RPBE erred by 5%, and its shifts of levels were off by 38%. Both missed our marks. No binding energy was checked on a semiconductor."], "members": [{"member": "Ge(100)-(2×1), with one H on each dimer atom, at 4.7 per nm²", "note": "The added atoms lie on the surface, and break none of its back bonds.", "r²SCAN+rVV10": -0.64, "RPBE": -0.47, "rev-vdW-DF2": -0.67, "HSE06": -0.45}, {"member": "Si(100)-(2×1), with one H on each dimer atom, at 5.1 per nm²", "note": "The added atoms lie on the surface, and break none of its back bonds.", "r²SCAN+rVV10": -0.82, "RPBE": -0.6, "rev-vdW-DF2": -0.82, "HSE06": -0.62}, {"member": "Si₀.₅Ge₀.₅(100)-(2×1), with one H on each dimer atom, at 4.9 per nm²", "note": "The added atoms lie on the surface, and break none of its back bonds.", "r²SCAN+rVV10": -0.77, "RPBE": -0.57, "rev-vdW-DF2": -0.77, "HSE06": -0.56}, {"member": "diamond(100)-(2×1), with one H on each dimer atom, at 11.9 per nm²", "note": "The added atoms lie on the surface, and break none of its back bonds.", "r²SCAN+rVV10": 1.5, "RPBE": 1.97, "rev-vdW-DF2": 1.4, "HSE06": 1.81}], "agreement": {"margin": 0.03, "all methods": {"on_each_member's_sign": {"agree": 4, "disagree": 0}, "on_each_pair's_order": {"agree": 5, "disagree": 0, "too_close_to_tell": 1}}, "RPBE against r²SCAN+rVV10": {"on_each_member's_sign": {"agree": 4, "disagree": 0}, "on_each_pair's_order": {"agree": 5, "disagree": 0, "too_close_to_tell": 1}, "mean_difference": 0.265, "mean_absolute_difference_as_percent_of_the_mean_size": 28.4, "mean_absolute_difference_in_changes_between_members_as_percent_of_their_mean_size": 13.0}, "rev-vdW-DF2 against r²SCAN+rVV10": {"on_each_member's_sign": {"agree": 4, "disagree": 0}, "on_each_pair's_order": {"agree": 6, "disagree": 0}, "mean_difference": -0.0325, "mean_absolute_difference_as_percent_of_the_mean_size": 3.5, "mean_absolute_difference_in_changes_between_members_as_percent_of_their_mean_size": 4.7}, "HSE06 against r²SCAN+rVV10": {"on_each_member's_sign": {"agree": 4, "disagree": 0}, "on_each_pair's_order": {"agree": 6, "disagree": 0}, "mean_difference": 0.227, "mean_absolute_difference_as_percent_of_the_mean_size": 24.4, "mean_absolute_difference_in_changes_between_members_as_percent_of_their_mean_size": 5.2}}}, {"quantity": "the rise of the vacuum level over the slab's inside, in eV", "methods_and_checks": ["r²SCAN+rVV10, on the lowest structures that a search on learned potentials and DFT's relaxations found. A mean or a change counts from the starting surface. RPBE, rev-vdW-DF2 and HSE06 are single points on the r²SCAN+rVV10 structures and lattice, and of those only rev-vdW-DF2 has dispersion. The cell keeps the untreated lattice, so a modified layer can be strained. Energies have no zero-point, thermal or spin–orbit terms, and none is a barrier. Against measurements, r²SCAN+rVV10 overbound atoms on metals by a mean 12% of their bonds (28% for halogens), where RPBE erred by 5%, and its shifts of levels were off by 38%. Both missed our marks. No binding energy was checked on a semiconductor."], "members": [{"member": "Ge(100)-(2×1), with one H on each dimer atom, at 4.7 per nm²", "r²SCAN+rVV10": 1.34, "RPBE": 1.27, "rev-vdW-DF2": 1.26, "HSE06": 1.41}, {"member": "Si(100)-(2×1), with one H on each dimer atom, at 5.1 per nm²", "r²SCAN+rVV10": 0.9, "RPBE": 0.85, "rev-vdW-DF2": 0.86, "HSE06": 0.97}, {"member": "Si₀.₅Ge₀.₅(100)-(2×1), with one H on each dimer atom, at 4.9 per nm²", "r²SCAN+rVV10": 1.04, "RPBE": 0.98, "rev-vdW-DF2": 0.98, "HSE06": 1.11}, {"member": "diamond(100)-(2×1), with one H on each dimer atom, at 11.9 per nm²", "r²SCAN+rVV10": 2.42, "RPBE": 2.29, "rev-vdW-DF2": 2.25, "HSE06": 2.47}], "agreement": {"margin": 0.03, "all methods": {"on_each_member's_sign": {"agree": 4, "disagree": 0}, "on_each_pair's_order": {"agree": 6, "disagree": 0}}, "RPBE against r²SCAN+rVV10": {"on_each_member's_sign": {"agree": 4, "disagree": 0}, "on_each_pair's_order": {"agree": 6, "disagree": 0}, "mean_difference": -0.0775, "mean_absolute_difference_as_percent_of_the_mean_size": 5.4, "mean_absolute_difference_in_changes_between_members_as_percent_of_their_mean_size": 5.1}, "rev-vdW-DF2 against r²SCAN+rVV10": {"on_each_member's_sign": {"agree": 4, "disagree": 0}, "on_each_pair's_order": {"agree": 6, "disagree": 0}, "mean_difference": -0.0875, "mean_absolute_difference_as_percent_of_the_mean_size": 6.1, "mean_absolute_difference_in_changes_between_members_as_percent_of_their_mean_size": 8.4}, "HSE06 against r²SCAN+rVV10": {"on_each_member's_sign": {"agree": 4, "disagree": 0}, "on_each_pair's_order": {"agree": 6, "disagree": 0}, "mean_difference": 0.065, "mean_absolute_difference_as_percent_of_the_mean_size": 4.6, "mean_absolute_difference_in_changes_between_members_as_percent_of_their_mean_size": 1.2}}}]}